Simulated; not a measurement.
{"formula": "PuAl2Si2", "space_group": "Imma", "property": "Bader charges", "method": {"name": "r²SCAN, with Bader's analysis of the density", "program": "our DFT code", "known_error": "In our tests on over 100 crystals, our DFT code's and VASP's mean charges of an element differed by 0.01 e in the median, and by about 0.3 e at most, in perchlorates, where our DFT code's match a calculation with all the electrons."}, "notes": ["Sites are numbered by element in the order of the structure's list, and are given only where an element's atoms differ by 0.05 e or more.", "A Bader charge is not an oxidation state: in a salt it's usually smaller, and in an alloy it also counts how the atoms share the space.", "Our own script averages the atoms' charges, and gives any maximum of the density on a bond between two like atoms of a non-metal or metalloid to those atoms.", "Electrons between the atoms, as in an electride, count as an atom's unless the density has a maximum there.", "The values leave out spin–orbit coupling.", "The remaining notes are on the crystal's structure and ground state.", "A partly filled 5f shell has several states in r²SCAN, and a calculation can end in one that is up to 0.1 eV per atom above the lowest, with another gap and another ranking of the magnetic orders. In our tests, r²SCAN's volumes for metals with moments on plutonium ran from 6% too small to 10% too large.", "The ground state's moments on plutonium are the spins alone, without the orbital moments that spin–orbit coupling brings. The real moments on plutonium, and their order, may be quite different, and in many such metals they vanish.", "DFT can miss strong correlation in the 5f bands of plutonium, so the real states at the Fermi level may be quite different.", "r²SCAN can give a metal moments that are too large, or that the real one lacks, and can choose the wrong order."], "caution": "The crystal's structure or ground state is in some doubt; see the notes after the results.", "structure": {"cell": {"a": 4.198, "b": 6.036, "c": 13.36}, "sites": [["Pu", "4e", 0, 0.25, 0.3734], ["Al", "4a", 0, 0, 0], ["Al", "4e", 0, 0.25, 0.6012], ["Si", "8h", 0, 0.0494, 0.8026]], "relaxed_in": "r²SCAN", "starting_structure": "a guess, made by putting other elements into another crystal's structure, and relaxing or resizing it with learned potentials"}, "values": {"mean_charges_e": {"Pu": 0.84, "Al": 0.54, "Si": -0.96}, "charges_of_unlike_sites_e": {"Al1": 0.42, "Al2": 0.67}, "mean_basin_volumes_Å3": {"Pu": 20.4, "Al": 13.7, "Si": 18.5}}, "ground_state": {"method": "r²SCAN", "program": "our DFT code", "energy_above_hull_meV_per_atom": 0, "magnetic_order": "antiferromagnetic"}, "notes_on_the_results": {"notes": ["The remaining notes are on the crystal's structure and ground state.", "Spin–orbit coupling takes the ground state's density of states at the Fermi level from 0.37 to 0.55 per eV per atom. So large a change may come from a sharp peak, and is then unreliable."]}, "run_times": {"this_property": ["Our DFT code, r²SCAN single point with Bader charges (10 atoms, 540 k-points, spin-polarised): 33 s on 16 vCPUs (Intel Xeon)."]}}